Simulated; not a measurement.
{"formula": "LaCo4B", "space_group": "P6/mmm", "property": "electric field gradients and quadrupole couplings", "method": {"name": "r²SCAN", "program": "dft", "known_error": "In our tests on 74 crystals, none a known magnet or with a U, 83 quadrupole couplings lay typically 10% from the measured ones, but small ones can be far off, and in four salts with nearly degenerate d orbitals Fe's Mössbauer splittings were mostly 1.6 to 3 times too large."}, "notes": ["The gradients are for atoms at rest. Vzz is the tensor's principal value of largest size. A coupling is the size of eQVzz/h, for the isotope's tabulated quadrupole moment Q (Stone, IAEA, INDC(NDS)-0833, 2021). A site's number counts its element's sites in the structure's order.", "The remaining notes are on the crystal's structure and ground state.", "r²SCAN puts the magnetic metals Cr, Fe and Co too low in energy beside many of their compounds, so one that has been made can seem unstable, most of all where that element is among its competing phases.", "r²SCAN can give a metal moments that are too large, or that the real one lacks, and can choose the wrong order."], "caution": "The crystal's structure or ground state is in some doubt; see the notes after the results.", "values": {"sites": {"La1": {"Vzz_1e21_V_per_m2": 15.0, "asymmetry": 0.0, "isotope": "139La", "quadrupole_coupling_size_MHz": 74.6, "highest_NQR_line_MHz": 16.0}, "La2": {"Vzz_1e21_V_per_m2": 29.9, "asymmetry": 0.02, "isotope": "139La", "quadrupole_coupling_size_MHz": 149, "highest_NQR_line_MHz": 31.9}, "Co1": {"Vzz_1e21_V_per_m2": -3.66, "asymmetry": 0.55, "isotope": "59Co", "quadrupole_coupling_size_MHz": 37.1, "highest_NQR_line_MHz": 7.7}, "Co2": {"Vzz_1e21_V_per_m2": -2.24, "asymmetry": 0.22, "isotope": "59Co", "quadrupole_coupling_size_MHz": 22.8, "highest_NQR_line_MHz": 4.85}, "B": {"Vzz_1e21_V_per_m2": -0.31, "asymmetry": 0.7, "Vzz_axis": "along c", "isotope": "11B", "quadrupole_coupling_size_MHz": 0.306, "highest_NQR_line_MHz": 0.165}}}, "structure": {"cell": {"a": 5.16, "c": 6.766}, "sites": [["La", "1a", 0, 0, 0], ["La", "1b", 0, 0, 0.5], ["Co", "2c", "1/3", "2/3", 0], ["Co", "6i", 0.5, 0, 0.2888], ["B", "2d", "1/3", "2/3", 0.5]], "relaxed_in": "r²SCAN", "starting_structure": "a calculated one from the Materials Project"}, "ground_state": {"method": "r²SCAN", "program": "dft", "energy_above_hull_meV_per_atom": 96, "magnetic_order": "ferromagnetic"}, "notes_on_the_results": {"notes": ["By Löwdin's projections, B's p orbital along the axis of Vzz holds 1.00 electrons, and the two across it 0.90 each on average. These counts move charge from anions to cations, so they compare only between sites with like neighbours, and to about 0.03 electron. In our tests an imbalance of under 0.2 electron followed the gradient poorly.", "At La1, La2, Co1 and Co2, a coarser mesh of k-points may change the gradient by up to a quarter, or by 0.04 × 10²¹ V/m² where it is small.", "The gradients are those of the magnetic state, whose order, uneven filling of the orbitals or slight distortion can give a site a gradient or an asymmetry that the structure's symmetry forbids. Where it makes a site's atoms differ, the largest is given. Vzz runs from −2.24 to +1.18 at Co2. An NQR line leaves out the hyperfine field of that order, which would split it.", "The remaining notes are on the crystal's structure and ground state.", "A distortion to a lower symmetry strains the crystal by up to 1.4% and shifts atoms by up to 0.03 Å, which is averaged out in the structure that is given."]}, "run_times": {"this_property": ["r²SCAN single point with electric field gradients, 2 runs (12 atoms, spin-polarised): 60 s (600 k-points) and 84 s (1,152 k-points) on 16 vCPUs (AMD EPYC).", "r²SCAN single point (12 atoms, 800 k-points, spin-polarised): 71 s on 16 vCPUs (AMD EPYC).", "Together these used 57 vCPU-minutes."]}}